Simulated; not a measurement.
{"formula": "CuCd2(PO4)2", "space_group": "P-1", "property": "infrared spectrum", "method": {"name": "r²SCAN, from the harmonic vibrations at Γ and the Born charges, with those charges from Berry phases, and with the electronic permittivity in HSE06", "program": "dft", "known_error": "In our tests of r²SCAN on 200 measured infrared and Raman lines of 41 crystals, half of the frequencies were within 1.6% and nine in ten within 7%, soft ones worst, but no intensity was compared with a measurement; none of those tests was on a magnet."}, "notes": ["In our tests HSE06's electronic permittivity was 5% below the measured one in MnO, and 7 to 25% below PBEsol+U's in four oxides.", "By symmetry, the optical modes are 18Ag, seen in Raman spectra alone; and 18Au, seen in infrared spectra alone.", "Only a few kinds of bond are examined in naming a mode's motion, so it may also stretch others.", "The lines are at their harmonic, transverse frequencies. Stability away from Γ wasn't calculated. Intensities are areas, averaged over directions and for a mole of the formula as it's written. A relative one has the largest as 100, and is null where symmetry forbids the line. Only the main shares of the kinetic energy are given.", "The remaining notes are on the crystal's structure and ground state.", "r²SCAN can choose the wrong magnetic order, or give one to a crystal that really has none."], "caution": "Some of these results are doubtful; see the notes after them.", "structure": {"cell": {"a": 4.784, "b": 5.618, "c": 6.752, "alpha": 74.44, "beta": 86.59, "gamma": 70.13}, "sites": [["Cu", "1a", 0, 0, 0], ["Cd", "2i", 0.2964, 0.2813, 0.3096], ["P", "2i", 0.3726, 0.3171, 0.787], ["O", "2i", 0.204, 0.6028, 0.6767], ["O", "2i", 0.2301, 0.2236, 0.9929], ["O", "2i", 0.3091, 0.6941, 0.1621], ["O", "2i", 0.3801, 0.1333, 0.6519]], "relaxed_in": "r²SCAN", "starting_structure": "a measured one from the Crystallography Open Database"}, "values": {"infrared_active_lines": 18, "strongest_line_cm-1": 968, "its_intensity_km_per_mol": 1931, "total_intensity_km_per_mol": 7803, "highest_polar_longitudinal_frequency_cm-1": 1141, "lines": [{"frequency_cm-1": 78, "symmetry": "Ag", "relative_intensity": null, "raman_active": true, "kinetic_energy": "Cd 71%, O 23%"}, {"frequency_cm-1": 83, "symmetry": "Ag", "relative_intensity": null, "raman_active": true, "kinetic_energy": "Cd 90%"}, {"frequency_cm-1": 114, "symmetry": "Au", "relative_intensity": 2, "raman_active": false, "kinetic_energy": "Cu 49%, Cd 25%, O 22%"}, {"frequency_cm-1": 119, "symmetry": "Ag", "relative_intensity": null, "raman_active": true, "kinetic_energy": "Cd 67%, O 21%"}, {"frequency_cm-1": 125, "symmetry": "Au", "relative_intensity": 6, "raman_active": false, "kinetic_energy": "O 50%, Cd 29%, Cu 17%"}, {"frequency_cm-1": 150, "symmetry": "Au", "relative_intensity": 5, "raman_active": false, "kinetic_energy": "Cd 37%, Cu 34%, O 21%"}, {"frequency_cm-1": 156, "symmetry": "Ag", "relative_intensity": null, "raman_active": true, "kinetic_energy": "O 65%, Cd 28%"}, {"frequency_cm-1": 168, "symmetry": "Ag", "relative_intensity": null, "raman_active": true, "kinetic_energy": "O 90%", "motion": "turns PO₄ groups"}, {"frequency_cm-1": 170, "symmetry": "Au", "relative_intensity": 10, "raman_active": false, "kinetic_energy": "O 40%, Cd 33%, Cu 17%"}, {"frequency_cm-1": 213, "symmetry": "Au", "relative_intensity": 8, "raman_active": false, "kinetic_energy": "O 72%", "motion": "turns PO₄ groups"}, {"frequency_cm-1": 214, "symmetry": "Ag", "relative_intensity": null, "raman_active": true, "kinetic_energy": "O 66%, P 19%", "motion": "shifts PO₄ groups"}, {"frequency_cm-1": 236, "symmetry": "Ag", "relative_intensity": null, "raman_active": true, "kinetic_energy": "O 70%, P 23%", "motion": "shifts PO₄ groups"}, {"frequency_cm-1": 248, "symmetry": "Au", "relative_intensity": 10, "raman_active": false, "kinetic_energy": "O 64%, Cu 18%"}, {"frequency_cm-1": 252, "symmetry": "Au", "relative_intensity": 3, "raman_active": false, "kinetic_energy": "O 53%, Cu 44%"}, {"frequency_cm-1": 286, "symmetry": "Ag", "relative_intensity": null, "raman_active": true, "kinetic_energy": "O 70%, P 21%"}, {"frequency_cm-1": 329, "symmetry": "Au", "relative_intensity": 19, "raman_active": false, "kinetic_energy": "O 60%, Cu 24%"}, {"frequency_cm-1": 379, "symmetry": "Au", "relative_intensity": 4, "raman_active": false, "kinetic_energy": "O 58%, Cu 29%"}, {"frequency_cm-1": 380, "symmetry": "Ag", "relative_intensity": null, "raman_active": true, "kinetic_energy": "O 83%"}, {"frequency_cm-1": 384, "symmetry": "Au", "relative_intensity": 1, "raman_active": false, "kinetic_energy": "O 89%", "motion": "bends PO₄ groups"}, {"frequency_cm-1": 389, "symmetry": "Ag", "relative_intensity": null, "raman_active": true, "kinetic_energy": "O 92%", "motion": "bends PO₄ groups"}, {"frequency_cm-1": 481, "symmetry": "Ag", "relative_intensity": null, "raman_active": true, "kinetic_energy": "O 97%", "motion": "bends PO₄ groups"}, {"frequency_cm-1": 514, "symmetry": "Au", "relative_intensity": 7, "raman_active": false, "kinetic_energy": "O 79%, P 19%", "motion": "bends PO₄ groups"}, {"frequency_cm-1": 543, "symmetry": "Au", "relative_intensity": 15, "raman_active": false, "kinetic_energy": "O 75%, P 22%", "motion": "bends PO₄ groups"}, {"frequency_cm-1": 546, "symmetry": "Ag", "relative_intensity": null, "raman_active": true, "kinetic_energy": "O 75%, P 25%", "motion": "bends PO₄ groups"}, {"frequency_cm-1": 593, "symmetry": "Ag", "relative_intensity": null, "raman_active": true, "kinetic_energy": "O 82%, P 18%", "motion": "bends PO₄ groups"}, {"frequency_cm-1": 610, "symmetry": "Au", "relative_intensity": 12, "raman_active": false, "kinetic_energy": "O 84%", "motion": "bends PO₄ groups"}, {"frequency_cm-1": 618, "symmetry": "Au", "relative_intensity": 30, "raman_active": false, "kinetic_energy": "O 76%, P 21%", "motion": "bends PO₄ groups"}, {"frequency_cm-1": 626, "symmetry": "Ag", "relative_intensity": null, "raman_active": true, "kinetic_energy": "O 83%, P 17%", "motion": "bends PO₄ groups"}, {"frequency_cm-1": 938, "symmetry": "Au", "relative_intensity": 6, "raman_active": false, "kinetic_energy": "O 98%", "motion": "stretches P–O symmetrically"}, {"frequency_cm-1": 943, "symmetry": "Ag", "relative_intensity": null, "raman_active": true, "kinetic_energy": "O 97%", "motion": "stretches P–O symmetrically"}, {"frequency_cm-1": 957, "symmetry": "Ag", "relative_intensity": null, "raman_active": true, "kinetic_energy": "O 62%, P 38%", "motion": "stretches P–O antisymmetrically"}, {"frequency_cm-1": 968, "symmetry": "Au", "relative_intensity": 100, "raman_active": false, "kinetic_energy": "O 62%, P 38%", "motion": "stretches P–O antisymmetrically"}, {"frequency_cm-1": 990, "symmetry": "Au", "relative_intensity": 92, "raman_active": false, "kinetic_energy": "O 59%, P 41%", "motion": "stretches P–O antisymmetrically"}, {"frequency_cm-1": 1041, "symmetry": "Ag", "relative_intensity": null, "raman_active": true, "kinetic_energy": "O 60%, P 40%", "motion": "stretches P–O antisymmetrically"}, {"frequency_cm-1": 1062, "symmetry": "Ag", "relative_intensity": null, "raman_active": true, "kinetic_energy": "O 57%, P 43%", "motion": "stretches P–O antisymmetrically"}, {"frequency_cm-1": 1067, "symmetry": "Au", "relative_intensity": 76, "raman_active": false, "kinetic_energy": "O 58%, P 42%", "motion": "stretches P–O antisymmetrically"}]}, "ground_state": {"method": "r²SCAN", "program": "dft", "energy_above_hull_meV_per_atom": 0, "magnetic_order": "antiferromagnetic"}, "notes_on_the_results": {"notes": ["The second strongest line, at 990 cm⁻¹, is 92% as strong as the strongest, so a small error could make them change places.", "The Born charges, as means over directions and each element's atoms, are 1.90 for Cu, 2.50 for Cd, 3.48 for P and −1.73 for O. A line's dipole needn't follow from the mean Born charges, since their principal values run from 0.94 to 2.54 for Cu and from −2.68 to −0.90 for O.", "The remaining notes are on the crystal's structure and ground state.", "Without a U, the gap in r²SCAN of a compound with moments on an open d shell can be several times too narrow."]}, "run_times": {"this_property": ["r²SCAN finite-difference Γ-point phonons with their ground state (26 atoms, 56 k-points, spin-polarised): 9.8 min on 16 vCPUs (AMD EPYC).", "r²SCAN single point with Berry-phase polarisation, 40 runs (26 atoms, 72 k-points, spin-polarised): 22 to 59 s each on 16 vCPUs (AMD EPYC), summing to 24 min.", "HSE06 single point (26 atoms, 16 k-points, spin-polarised): 48 s on 16 vCPUs (AMD EPYC).", "HSE06 DFPT permittivity and Born charges with their ground state (26 atoms, 16 k-points, further k-points of its own for the field's response, spin-polarised): 5.3 min on 32 vCPUs (AMD EPYC).", "Together these used 12 vCPU-hours."]}}